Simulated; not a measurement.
{"subject": "A step of wet etching: the Si–N bond of Si(NH₂)₃–NH₂, attacked in water by water, helped by HF, with 3 further water molecules", "context": "The cluster is a free molecule that stands for one site of silicon nitride, with no lattice to hold it. The etchant is met in dilute HF. Clusters and etchants are crossed systematically, so this needn't be a workable etch, and one step's rate isn't a film's etch rate.", "cluster_smiles": "N[Si:1](N)(N)[NH2:2]", "etchant_smiles": "[OH2:3].F", "numbered_atoms": "1 is the centre, 2 leaves it, and 3 or an atom like it attacks. Protons on N, O, S and halogens are free to move, so the names are of the starting forms.", "total_charge": 0, "method": {"search": "A learned potential (OrbMol-v2), with a correction for the solvent that we fitted to DFT, searched at random for the complexes, intermediates and saddles, with protons passing directly or by way of the other molecules. It kept only paths on which the named etchant breaks the named bond, though a water may bind the centre too, and which leave the cluster's other bonds whole. So an attack by another of the molecules, on another bond or on a capping group may be faster. Most of that search ran on a quicker network that we taught to copy the potential, which then refined the lowest. All structures are closed shells, so no path by way of radicals, or of the solid's own electrons and holes, was searched.", "structures_and_vibrations": "B3LYP-D4 in PySCF, in a C-PCM continuum of water with SMD's radii (but at least 2 Å for metals), then converged the lowest candidates, followed each saddle downhill to both its ends by relaxations in short steps, and gave the vibrations, by differences of its forces. Its basis is def2-SVP on H to F, and def2-TZVP on heavier atoms without the main groups' f functions, with diffuse functions on N, chalcogens and halogens. Every structure, vibration and energy here is from DFT or beyond. ", "energies": "Final energies are single points by PySCF, in the def2-TZVPD basis with density fitting, in SMD's continuum of water at 25 °C, with SMD18's radii for Br and I and at least 2 Å for each metal. Elements past Kr have def2's scalar-relativistic core potentials, and there is no other relativity, no spin–orbit coupling and no counterpoise correction. The second continuum is C-PCM, with 1.2 times the van der Waals radii (1.32 Å for H, and at least 2.4 Å for metals) and no surface tensions. The values in a vacuum are on the same structures. There most ions with two or more negative charges don't bind their last electrons, which only the basis holds in. CCSD(T) is a composite estimate of its basis limit in a vacuum, with ωB97M-V's solvation energy added: Hartree–Fock in quadruple zeta, MP2's correlation extrapolated from triple and quadruple zeta (both by PySCF), and Psi4's DLPNO-CCSD(T) less its local MP2 in triple zeta, with its normal cut-offs, but for a tight one on pairs and looser ones on triples. The bases are jun-cc-pV(n+d)Z for H, B to F and Al to Cl, cc-pwCVnZ for the d block, and aug-cc-pwCVnZ less its highest diffuse shell for the heavier p block, with core potentials from Cu on. The d block's outer cores and the heavier p block's d shells are correlated, and other cores are frozen. On 14 small reactions of ours, the local approximation was 0.014 eV (0.6% of their mean size) from canonical CCSD(T) on average, and at most 0.04 eV (3%), and bound every complex a little too weakly.", "charges_and_bond_orders": "Charges, Wiberg's bond orders (both in intrinsic atomic orbitals) and frontier levels are ωB97M-V's in SMD. Atoms are numbered by their lines in that point's own structure, and angles are in degrees.", "free_energies": "A free energy adds to each method's energy the zero-point and thermal terms of a rigid rotor and harmonic oscillator, with Grimme's free-rotor entropy for soft modes, at 1 mol/L. Each state is the lowest arrangement that was found for it, with no symmetry number or entropy of conformers, so values are for one bond. Changes of conformer and of hydrogen bonds, the moves of protons away from an intermediate's centre or within the reactants' and products' complexes, and a metal's uptake of water are all taken to be fast.", "barriers_and_rates": "The barrier is the largest rise in free energy along the path, from the separate reactants, their complex, or any intermediate that is reached before that rise's top. B3LYP-D4, with estimated thermal terms, judges which minima off the path are so reached. But where such a minimum seemed deep enough to raise the barrier, and its way in lay within about 30 kJ/mol of that top, ωB97M-V at 25 °C settles it for all methods. Every method's barrier is along the path that is lowest by ωB97M-V, which needn't be its own lowest. Rates are Eyring's, with no tunnelling or recrossing. The continuum is that of pure water at 25 °C at every temperature, which is a rough stand-in for a hot or concentrated bath, and its own entropy is counted in the energy. Bringing molecules together costs a gas's entropy here, so a barrier from the separate reactants probably grows too fast with temperature, by roughly 15 kJ/mol in 100 K, and these rates give no reliable activation energy. One sort of minimum off the path doesn't count towards the barrier: one with another of the molecules on its centre, if breaking the named bond from there was found to be clearly easier than returning to the path."}, "known_errors": "These calculations missed their check against measurements, in every method. On 31 measured rates of molecules in water, ωB97M-V's barriers are 13 kJ/mol (17%) off on average, which is over a hundredfold in rate. It orders 49 of 53 clearly different pairs of molecules' rates rightly, but its differences are about as far off as the measured ones are large. Against 19 etch rates of Si, Ge and their compounds, each taken as one site's barrier, it's 27 kJ/mol (30%) off, and orders only 16 of 21 clear pairs rightly, so it doesn't predict selectivities. Its 22 activation energies are 30 kJ/mol (51%) too low on average. No molecule tested an oxidation, fluoride's attack on Si, or any bond of Si or Ge but Si–O, and nothing tested HfO₂, ZrO₂, a low-k film or any III–V compound but AlN. For Si–N bonds, ωB97M-V's barriers are 38 kJ/mol (40%) too low on average against six etch rates of silicon nitride, and they wrongly make it faster than silica in dilute HF. Water's own path also runs in such a bath, so a barrier above water's doesn't mean that this etchant slows the step. In our own tests, three new searches in place of the one, with an earlier and less thorough way of following them up, moved 102 barriers by 4 kJ/mol (6%) on average, 13 of them by over 10, and by at most 26. Converging and vibrating the structures again in a triple-zeta basis on every atom moved 21 smaller cases' barriers by 1.2 kJ/mol (1.4%) on average, and by at most 4. The forces leave out the grid's response. Adding it, on a finer grid, moved 34 structures' free energies by 0.3 kJ/mol on average (0.4% of a typical barrier), and by at most 3.", "separate_reactants": {"about": "The zero of every level is the cluster alone at 1 mol/L, and the etchant together with its waters at 1 mol/L, each in the continuum.", "cluster": {"centre": "Si2", "centre's_charge": 1.73, "centre's_neighbours": [{"atoms": "Si2–N5", "group": "NH₂, which leaves", "length_ang": 1.724, "bond_order": 0.8, "charge": -1.06, "hydrogen_bonds_accepted": 0}, {"atoms": "Si2–N1", "group": "NH₂", "length_ang": 1.724, "bond_order": 0.8, "charge": -1.06, "hydrogen_bonds_accepted": 0, "angle_from_the_leaving_atom": 103}, {"atoms": "Si2–N3", "group": "NH₂", "length_ang": 1.724, "bond_order": 0.8, "charge": -1.06, "hydrogen_bonds_accepted": 0, "angle_from_the_leaving_atom": 103}, {"atoms": "Si2–N4", "group": "NH₂", "length_ang": 1.724, "bond_order": 0.8, "charge": -1.06, "hydrogen_bonds_accepted": 0, "angle_from_the_leaving_atom": 123}], "highest_filled_eV": -9.204, "lowest_empty_eV": 0.841}, "etchant_with_its_waters": {"molecules": "HF + 4 H₂O", "highest_filled_eV": -11.544, "imaginary_modes_counted_as_real_per_cm": ["13i"]}}, "mechanism": "associative: the centre takes a new group, and the bond breaks afterwards", "lowest_path_found": [{"point": "the reactants' complex", "molecules": "SiH₉N₄⁺ + F⁻ + 4 H₂O", "free_energy_at_25_C_kJ_per_mol": {"ωB97M-V": 0.8, "PBE0-D3(BJ)": -8.1, "r²SCAN-D4": -9.7, "LC-ωPBE-D3(BJ)": -3.1, "CCSD(T)": 7.1, "ωB97M-V in C-PCM": 14.5}, "energy_without_thermal_terms_by_ωB97M-V_kJ_per_mol": -72.5, "centre": "Si2", "centre's_charge": 1.79, "centre's_neighbours": [{"atoms": "Si2–N5", "group": "NH₂, which leaves", "length_ang": 1.712, "bond_order": 0.82, "charge": -1.02, "hydrogen_bonds_accepted": 1}, {"atoms": "Si2–N1", "group": "NH₂", "length_ang": 1.703, "bond_order": 0.84, "charge": -1.02, "hydrogen_bonds_accepted": 1, "angle_from_the_leaving_atom": 113}, {"atoms": "Si2–N3", "group": "NH₃", "length_ang": 1.842, "bond_order": 0.55, "charge": -0.82, "hydrogen_bonds_accepted": 0, "angle_from_the_leaving_atom": 101}, {"atoms": "Si2–N4", "group": "NH₂", "length_ang": 1.69, "bond_order": 0.88, "charge": -1.05, "hydrogen_bonds_accepted": 0, "angle_from_the_leaving_atom": 115}]}, {"point": "saddle 1", "what": "Between the two ends of its descents, Si2–O6 forms.", "unstable_mode_per_cm": "128i", "that_mode_mostly_changes": ["Si2–O6"], "free_energy_at_25_C_kJ_per_mol": {"ωB97M-V": 19.4, "PBE0-D3(BJ)": 22.6, "r²SCAN-D4": 15.4, "LC-ωPBE-D3(BJ)": 20.2, "CCSD(T)": 29.0, "ωB97M-V in C-PCM": 34.8}, "energy_without_thermal_terms_by_ωB97M-V_kJ_per_mol": -52.8, "centre": "Si2", "centre's_charge": 1.74, "centre's_neighbours": [{"atoms": "Si2–N5", "group": "NH₂, which leaves", "length_ang": 1.704, "bond_order": 0.83, "charge": -1.05, "hydrogen_bonds_accepted": 0}, {"atoms": "Si2–N1", "group": "NH₂", "length_ang": 1.725, "bond_order": 0.8, "charge": -1.01, "hydrogen_bonds_accepted": 1, "angle_from_the_leaving_atom": 113}, {"atoms": "Si2–N3", "group": "NH₂", "length_ang": 1.7, "bond_order": 0.87, "charge": -1.04, "hydrogen_bonds_accepted": 0, "angle_from_the_leaving_atom": 116}, {"atoms": "Si2–N4", "group": "NH₃", "length_ang": 1.912, "bond_order": 0.48, "charge": -0.77, "hydrogen_bonds_accepted": 0, "angle_from_the_leaving_atom": 100}, {"atoms": "Si2–O6", "group": "OH₂", "length_ang": 2.399, "bond_order": 0.18, "charge": -0.78, "hydrogen_bonds_accepted": 0, "angle_from_the_leaving_atom": 87}]}, {"point": "intermediate 1", "what": "an adduct", "molecules": "SiH₁₁N₄O⁺ + F⁻ + 3 H₂O", "free_energy_at_25_C_kJ_per_mol": {"ωB97M-V": -8.6, "PBE0-D3(BJ)": -10.8, "r²SCAN-D4": -17.6, "LC-ωPBE-D3(BJ)": -12.9, "CCSD(T)": -3.1, "ωB97M-V in C-PCM": -1.8}, "energy_without_thermal_terms_by_ωB97M-V_kJ_per_mol": -76.5, "note": "It's the same molecule as intermediate 2, but for its conformer and any protons away from the centre, with a like group named as the one that leaves. So no saddle need be crossed between them.", "centre": "Si2", "centre's_charge": 1.72, "centre's_neighbours": [{"atoms": "Si2–N5", "group": "NH₂, which leaves", "length_ang": 1.73, "bond_order": 0.79, "charge": -1.05, "hydrogen_bonds_accepted": 0}, {"atoms": "Si2–N1", "group": "NH₂", "length_ang": 1.764, "bond_order": 0.71, "charge": -1.01, "hydrogen_bonds_accepted": 1, "angle_from_the_leaving_atom": 119}, {"atoms": "Si2–N3", "group": "NH₂", "length_ang": 1.73, "bond_order": 0.8, "charge": -1.05, "hydrogen_bonds_accepted": 0, "angle_from_the_leaving_atom": 123}, {"atoms": "Si2–N4", "group": "NH₃", "length_ang": 1.987, "bond_order": 0.43, "charge": -0.77, "hydrogen_bonds_accepted": 0, "angle_from_the_leaving_atom": 89}, {"atoms": "Si2–O6", "group": "OH₂", "length_ang": 1.857, "bond_order": 0.45, "charge": -0.77, "hydrogen_bonds_accepted": 0, "angle_from_the_leaving_atom": 89}]}, {"point": "intermediate 2", "what": "an adduct", "molecules": "SiH₁₁N₄O⁺ + F⁻ + 3 H₂O", "free_energy_at_25_C_kJ_per_mol": {"ωB97M-V": -5.6, "PBE0-D3(BJ)": -7.2, "r²SCAN-D4": -16.2, "LC-ωPBE-D3(BJ)": -9.8, "CCSD(T)": 0.0, "ωB97M-V in C-PCM": 2.0}, "energy_without_thermal_terms_by_ωB97M-V_kJ_per_mol": -79.0, "note": "It's the same molecule as intermediate 1, but for its conformer and any protons away from the centre, with a like group named as the one that leaves. So no saddle need be crossed between them.", "centre": "Si2", "centre's_charge": 1.71, "centre's_neighbours": [{"atoms": "Si2–N5", "group": "NH₃, which leaves", "length_ang": 2.007, "bond_order": 0.42, "charge": -0.76, "hydrogen_bonds_accepted": 0}, {"atoms": "Si2–N1", "group": "NH₂", "length_ang": 1.728, "bond_order": 0.8, "charge": -1.05, "hydrogen_bonds_accepted": 0, "angle_from_the_leaving_atom": 89}, {"atoms": "Si2–N3", "group": "NH₂", "length_ang": 1.763, "bond_order": 0.71, "charge": -1.01, "hydrogen_bonds_accepted": 1, "angle_from_the_leaving_atom": 89}, {"atoms": "Si2–N4", "group": "NH₂", "length_ang": 1.728, "bond_order": 0.79, "charge": -1.05, "hydrogen_bonds_accepted": 0, "angle_from_the_leaving_atom": 89}, {"atoms": "Si2–O9", "group": "OH₂", "length_ang": 1.845, "bond_order": 0.46, "charge": -0.76, "hydrogen_bonds_accepted": 0, "angle_from_the_leaving_atom": 179}]}, {"point": "saddle 2", "what": "Between the two ends of its descents, H19 moves from O6 to F7 and H23 moves from O8 to O6.", "unstable_mode_per_cm": "703i", "that_mode_mostly_changes": ["O8–H23", "O6–H23"], "free_energy_at_25_C_kJ_per_mol": {"ωB97M-V": 8.6, "PBE0-D3(BJ)": 1.6, "r²SCAN-D4": -7.1, "LC-ωPBE-D3(BJ)": 0.7, "CCSD(T)": 18.1, "ωB97M-V in C-PCM": 16.7}, "energy_without_thermal_terms_by_ωB97M-V_kJ_per_mol": -55.6, "centre": "Si2", "centre's_charge": 1.71, "centre's_neighbours": [{"atoms": "Si2–N5", "group": "NH₃, which leaves", "length_ang": 1.994, "bond_order": 0.43, "charge": -0.77, "hydrogen_bonds_accepted": 0}, {"atoms": "Si2–N1", "group": "NH₂", "length_ang": 1.731, "bond_order": 0.8, "charge": -1.05, "hydrogen_bonds_accepted": 0, "angle_from_the_leaving_atom": 90}, {"atoms": "Si2–N3", "group": "NH₂", "length_ang": 1.764, "bond_order": 0.71, "charge": -1.01, "hydrogen_bonds_accepted": 1, "angle_from_the_leaving_atom": 89}, {"atoms": "Si2–N4", "group": "NH₂", "length_ang": 1.732, "bond_order": 0.79, "charge": -1.05, "hydrogen_bonds_accepted": 0, "angle_from_the_leaving_atom": 89}, {"atoms": "Si2–O8", "group": "OH₂", "length_ang": 1.844, "bond_order": 0.46, "charge": -0.78, "hydrogen_bonds_accepted": 0, "angle_from_the_leaving_atom": 178}], "other_changing_bonds": [{"atoms": "O6–H19", "length_ang": 1.089, "bond_order": 0.56}, {"atoms": "O6–H23", "length_ang": 1.212, "bond_order": 0.42}, {"atoms": "F7–H19", "length_ang": 1.3, "bond_order": 0.28}, {"atoms": "O8–H23", "length_ang": 1.203, "bond_order": 0.42}]}, {"point": "intermediate 3", "what": "an adduct", "molecules": "SiH₁₀N₄O + HF + 3 H₂O", "free_energy_at_25_C_kJ_per_mol": {"ωB97M-V": -6.9, "PBE0-D3(BJ)": -12.6, "r²SCAN-D4": -17.7, "LC-ωPBE-D3(BJ)": -11.6, "CCSD(T)": -4.4, "ωB97M-V in C-PCM": -2.6}, "energy_without_thermal_terms_by_ωB97M-V_kJ_per_mol": -80.6, "note": "It's the same molecule as intermediate 4, but for its conformer and any protons away from the centre, with a like group named as the one that leaves. So no saddle need be crossed between them.", "centre": "Si2", "centre's_charge": 1.72, "centre's_neighbours": [{"atoms": "Si2–N5", "group": "NH₃, which leaves", "length_ang": 2.063, "bond_order": 0.38, "charge": -0.77, "hydrogen_bonds_accepted": 0}, {"atoms": "Si2–N1", "group": "NH₂", "length_ang": 1.726, "bond_order": 0.81, "charge": -1.04, "hydrogen_bonds_accepted": 0, "angle_from_the_leaving_atom": 88}, {"atoms": "Si2–N3", "group": "NH₂", "length_ang": 1.763, "bond_order": 0.72, "charge": -1.0, "hydrogen_bonds_accepted": 1, "angle_from_the_leaving_atom": 87}, {"atoms": "Si2–N4", "group": "NH₂", "length_ang": 1.768, "bond_order": 0.71, "charge": -1.0, "hydrogen_bonds_accepted": 1, "angle_from_the_leaving_atom": 86}, {"atoms": "Si2–O9", "group": "OH", "length_ang": 1.772, "bond_order": 0.54, "charge": -0.85, "hydrogen_bonds_accepted": 1, "angle_from_the_leaving_atom": 180}]}, {"point": "intermediate 4", "what": "an adduct", "molecules": "SiH₁₀N₄O + HF + 3 H₂O", "free_energy_at_25_C_kJ_per_mol": {"ωB97M-V": -7.0, "PBE0-D3(BJ)": -15.8, "r²SCAN-D4": -22.4, "LC-ωPBE-D3(BJ)": -13.2, "CCSD(T)": -3.8, "ωB97M-V in C-PCM": 1.5}, "energy_without_thermal_terms_by_ωB97M-V_kJ_per_mol": -78.4, "note": "It's the same molecule as intermediate 3, but for its conformer and any protons away from the centre, with a like group named as the one that leaves. So no saddle need be crossed between them.", "centre": "Si2", "centre's_charge": 1.73, "centre's_neighbours": [{"atoms": "Si2–N5", "group": "NH₂, which leaves", "length_ang": 1.776, "bond_order": 0.69, "charge": -0.99, "hydrogen_bonds_accepted": 1}, {"atoms": "Si2–N1", "group": "NH₃", "length_ang": 2.084, "bond_order": 0.36, "charge": -0.77, "hydrogen_bonds_accepted": 0, "angle_from_the_leaving_atom": 85}, {"atoms": "Si2–N3", "group": "NH₂", "length_ang": 1.725, "bond_order": 0.81, "charge": -1.04, "hydrogen_bonds_accepted": 0, "angle_from_the_leaving_atom": 120}, {"atoms": "Si2–N4", "group": "NH₂", "length_ang": 1.767, "bond_order": 0.71, "charge": -1.0, "hydrogen_bonds_accepted": 1, "angle_from_the_leaving_atom": 117}, {"atoms": "Si2–O6", "group": "OH", "length_ang": 1.748, "bond_order": 0.58, "charge": -0.91, "hydrogen_bonds_accepted": 1, "angle_from_the_leaving_atom": 95}]}, {"point": "saddle 3", "what": "Between the two ends of its descents, H20 moves from O9 to N5 and H24 moves from F7 to O9.", "unstable_mode_per_cm": "546i", "that_mode_mostly_changes": ["N5–H20", "O9–H20"], "free_energy_at_25_C_kJ_per_mol": {"ωB97M-V": -0.2, "PBE0-D3(BJ)": -12.7, "r²SCAN-D4": -20.8, "LC-ωPBE-D3(BJ)": -10.2, "CCSD(T)": 6.0, "ωB97M-V in C-PCM": 11.1}, "energy_without_thermal_terms_by_ωB97M-V_kJ_per_mol": -71.0, "centre": "Si2", "centre's_charge": 1.74, "centre's_neighbours": [{"atoms": "Si2–N5", "group": "NH₂, which leaves", "length_ang": 1.805, "bond_order": 0.64, "charge": -0.93, "hydrogen_bonds_accepted": 1}, {"atoms": "Si2–N1", "group": "NH₃", "length_ang": 2.075, "bond_order": 0.37, "charge": -0.77, "hydrogen_bonds_accepted": 0, "angle_from_the_leaving_atom": 85}, {"atoms": "Si2–N3", "group": "NH₂", "length_ang": 1.719, "bond_order": 0.83, "charge": -1.04, "hydrogen_bonds_accepted": 0, "angle_from_the_leaving_atom": 118}, {"atoms": "Si2–N4", "group": "NH₂", "length_ang": 1.76, "bond_order": 0.73, "charge": -1.0, "hydrogen_bonds_accepted": 1, "angle_from_the_leaving_atom": 116}, {"atoms": "Si2–O6", "group": "OH", "length_ang": 1.741, "bond_order": 0.59, "charge": -0.91, "hydrogen_bonds_accepted": 1, "angle_from_the_leaving_atom": 94}], "other_changing_bonds": [{"atoms": "N5–H20", "length_ang": 1.401, "bond_order": 0.34}, {"atoms": "F7–H24", "length_ang": 1.313, "bond_order": 0.27}, {"atoms": "O9–H20", "length_ang": 1.137, "bond_order": 0.51}, {"atoms": "O9–H24", "length_ang": 1.081, "bond_order": 0.57}]}, {"point": "intermediate 5", "what": "an adduct", "molecules": "SiH₁₁N₄O⁺ + F⁻ + 3 H₂O", "free_energy_at_25_C_kJ_per_mol": {"ωB97M-V": -70.1, "PBE0-D3(BJ)": -70.2, "r²SCAN-D4": -78.9, "LC-ωPBE-D3(BJ)": -75.7, "CCSD(T)": -68.8, "ωB97M-V in C-PCM": -52.1}, "energy_without_thermal_terms_by_ωB97M-V_kJ_per_mol": -146.3, "centre": "Si2", "centre's_charge": 1.74, "centre's_neighbours": [{"atoms": "Si2–N5", "group": "NH₃, which leaves", "length_ang": 1.982, "bond_order": 0.43, "charge": -0.76, "hydrogen_bonds_accepted": 0}, {"atoms": "Si2–N1", "group": "NH₃", "length_ang": 1.965, "bond_order": 0.45, "charge": -0.77, "hydrogen_bonds_accepted": 0, "angle_from_the_leaving_atom": 179}, {"atoms": "Si2–N3", "group": "NH₂", "length_ang": 1.719, "bond_order": 0.82, "charge": -1.05, "hydrogen_bonds_accepted": 0, "angle_from_the_leaving_atom": 90}, {"atoms": "Si2–N4", "group": "NH₂", "length_ang": 1.747, "bond_order": 0.75, "charge": -1.02, "hydrogen_bonds_accepted": 1, "angle_from_the_leaving_atom": 90}, {"atoms": "Si2–O8", "group": "OH", "length_ang": 1.664, "bond_order": 0.72, "charge": -0.95, "hydrogen_bonds_accepted": 0, "angle_from_the_leaving_atom": 86}], "imaginary_modes_counted_as_real_per_cm": ["34i"]}, {"point": "saddle 4", "what": "Between the two ends of its descents, Si2–N5 breaks.", "unstable_mode_per_cm": "60i", "that_mode_mostly_changes": ["Si2–N5"], "free_energy_at_25_C_kJ_per_mol": {"ωB97M-V": -30.5, "PBE0-D3(BJ)": -29.4, "r²SCAN-D4": -38.5, "LC-ωPBE-D3(BJ)": -29.2, "CCSD(T)": -22.8, "ωB97M-V in C-PCM": -23.1}, "energy_without_thermal_terms_by_ωB97M-V_kJ_per_mol": -103.7, "centre": "Si2", "centre's_charge": 1.8, "centre's_neighbours": [{"atoms": "Si2–N5", "group": "NH₃, which leaves", "length_ang": 2.793, "bond_order": 0.11, "charge": -0.85, "hydrogen_bonds_accepted": 0}, {"atoms": "Si2–N1", "group": "NH₃", "length_ang": 1.842, "bond_order": 0.54, "charge": -0.8, "hydrogen_bonds_accepted": 0, "angle_from_the_leaving_atom": 76}, {"atoms": "Si2–N3", "group": "NH₂", "length_ang": 1.691, "bond_order": 0.87, "charge": -1.04, "hydrogen_bonds_accepted": 0, "angle_from_the_leaving_atom": 76}, {"atoms": "Si2–N4", "group": "NH₂", "length_ang": 1.721, "bond_order": 0.79, "charge": -1.02, "hydrogen_bonds_accepted": 1, "angle_from_the_leaving_atom": 77}, {"atoms": "Si2–O8", "group": "OH", "length_ang": 1.644, "bond_order": 0.77, "charge": -0.94, "hydrogen_bonds_accepted": 0, "angle_from_the_leaving_atom": 176}]}, {"point": "the products' complex", "molecules": "SiH₁₀N₃O₂⁺ + NH₃ + F⁻ + 2 H₂O", "free_energy_at_25_C_kJ_per_mol": {"ωB97M-V": -109.4, "PBE0-D3(BJ)": -108.4, "r²SCAN-D4": -122.0, "LC-ωPBE-D3(BJ)": -112.8, "CCSD(T)": -106.8, "ωB97M-V in C-PCM": -97.9}, "energy_without_thermal_terms_by_ωB97M-V_kJ_per_mol": -185.3, "centre": "Si2", "centre's_charge": 1.78, "centre's_neighbours": [{"atoms": "Si2–N5", "group": "NH₃, which leaves", "length_ang": 3.862, "bond_order": 0, "charge": -0.84, "hydrogen_bonds_accepted": 1}, {"atoms": "Si2–N1", "group": "NH₃", "length_ang": 1.969, "bond_order": 0.45, "charge": -0.77, "hydrogen_bonds_accepted": 0}, {"atoms": "Si2–N3", "group": "NH₃", "length_ang": 1.974, "bond_order": 0.42, "charge": -0.76, "hydrogen_bonds_accepted": 0}, {"atoms": "Si2–N4", "group": "NH₂", "length_ang": 1.718, "bond_order": 0.81, "charge": -1.05, "hydrogen_bonds_accepted": 0}, {"atoms": "Si2–O6", "group": "OH", "length_ang": 1.654, "bond_order": 0.74, "charge": -0.97, "hydrogen_bonds_accepted": 0}, {"atoms": "Si2–O8", "group": "OH", "length_ang": 1.664, "bond_order": 0.72, "charge": -0.95, "hydrogen_bonds_accepted": 0}], "imaginary_modes_counted_as_real_per_cm": ["9i"]}], "barrier": {"at_25_C_kJ_per_mol": {"ωB97M-V": 39.5, "PBE0-D3(BJ)": 40.8, "r²SCAN-D4": 40.4, "LC-ωPBE-D3(BJ)": 46.5, "CCSD(T)": 46.0, "ωB97M-V in C-PCM": 34.8}, "range_over_the_methods_kJ_per_mol": 11.7, "that_range_as_percent_of_ωB97M-V's_barrier": 30, "by_ωB97M-V_it_runs": "from intermediate 5 to saddle 4", "its_parts_by_ωB97M-V_kJ_per_mol": {"energy_in_a_vacuum": -60.8, "the_continuum": 103.3, "zero_point_energy": -7.2, "thermal_enthalpy": -1.1, "minus_T_times_entropy": 5.3}, "the_same_rise_by_the_structures'_B3LYP-D4_kJ_per_mol": 30.1}, "rates": [{"celsius": 25, "barrier_by_ωB97M-V_kJ_per_mol": 39.5, "log10_of_the_rate_per_second_with_1_mol_per_L_of_etchant": {"ωB97M-V": 5.9, "PBE0-D3(BJ)": 5.6, "r²SCAN-D4": 5.7, "LC-ωPBE-D3(BJ)": 4.7, "CCSD(T)": 4.7, "ωB97M-V in C-PCM": 6.7}}, {"celsius": 80, "barrier_by_ωB97M-V_kJ_per_mol": 40.1, "log10_of_the_rate_per_second_with_1_mol_per_L_of_etchant": {"ωB97M-V": 6.9, "PBE0-D3(BJ)": 6.7, "r²SCAN-D4": 6.8, "LC-ωPBE-D3(BJ)": 5.9, "CCSD(T)": 6.0, "ωB97M-V in C-PCM": 6.2}}], "other_minima": [{"point": "intermediate 6", "what": "an adduct", "molecules": "SiH₉N₄F + 4 H₂O", "free_energy_at_25_C_kJ_per_mol": {"ωB97M-V": -40.9, "PBE0-D3(BJ)": -42.2, "r²SCAN-D4": -48.6, "LC-ωPBE-D3(BJ)": -39.2, "CCSD(T)": -40.7, "ωB97M-V in C-PCM": -34.4}, "energy_without_thermal_terms_by_ωB97M-V_kJ_per_mol": -123.1, "centre": "Si2", "centre's_charge": 1.77, "centre's_neighbours": [{"atoms": "Si2–N5", "group": "NH₃, which leaves", "length_ang": 2.02, "bond_order": 0.4, "charge": -0.78, "hydrogen_bonds_accepted": 0}, {"atoms": "Si2–N1", "group": "NH₂", "length_ang": 1.761, "bond_order": 0.72, "charge": -1.01, "hydrogen_bonds_accepted": 1, "angle_from_the_leaving_atom": 88}, {"atoms": "Si2–N3", "group": "NH₂", "length_ang": 1.729, "bond_order": 0.8, "charge": -1.05, "hydrogen_bonds_accepted": 0, "angle_from_the_leaving_atom": 89}, {"atoms": "Si2–N4", "group": "NH₂", "length_ang": 1.763, "bond_order": 0.71, "charge": -1.01, "hydrogen_bonds_accepted": 1, "angle_from_the_leaving_atom": 88}, {"atoms": "Si2–F7", "group": "F", "length_ang": 1.719, "bond_order": 0.48, "charge": -0.66, "hydrogen_bonds_accepted": 0, "angle_from_the_leaving_atom": 178}]}], "ways_into_side_wells": [{"from": "the reactants' complex", "to": "intermediate 6", "point": "saddle 5", "what": "Between the two ends of its descents, Si2–F7 forms.", "unstable_mode_per_cm": "76i", "that_mode_mostly_changes": ["Si2–F7"], "free_energy_at_25_C_kJ_per_mol": {"ωB97M-V": 16.7, "PBE0-D3(BJ)": 17.7, "r²SCAN-D4": 12.1, "LC-ωPBE-D3(BJ)": 14.9, "CCSD(T)": 24.7}, "energy_without_thermal_terms_by_ωB97M-V_kJ_per_mol": -45.0, "centre": "Si2", "centre's_charge": 1.76, "centre's_neighbours": [{"atoms": "Si2–N5", "group": "NH₃, which leaves", "length_ang": 1.874, "bond_order": 0.52, "charge": -0.79, "hydrogen_bonds_accepted": 0}, {"atoms": "Si2–N1", "group": "NH₂", "length_ang": 1.694, "bond_order": 0.86, "charge": -1.04, "hydrogen_bonds_accepted": 0, "angle_from_the_leaving_atom": 106}, {"atoms": "Si2–N3", "group": "NH₂", "length_ang": 1.698, "bond_order": 0.87, "charge": -1.04, "hydrogen_bonds_accepted": 0, "angle_from_the_leaving_atom": 97}, {"atoms": "Si2–N4", "group": "NH₂", "length_ang": 1.726, "bond_order": 0.78, "charge": -1.01, "hydrogen_bonds_accepted": 1, "angle_from_the_leaving_atom": 97}, {"atoms": "Si2–F7", "group": "F", "length_ang": 2.629, "bond_order": 0.1, "charge": -0.71, "hydrogen_bonds_accepted": 2, "angle_from_the_leaving_atom": 165}], "other_imaginary_modes_counted_as_real_per_cm": ["9i"]}], "net_reaction": {"about": "That bond's reaction with the neutral reagent, between separate molecules in the continuum with no explicit water, each at 1 mol/L but for water, which is pure. Against eight measured equilibria, ωB97M-V's net reactions are 28 kJ/mol (109%) too favourable for the four in which HF replaces a borate's OH, and 6 (47%) off on average for the rest.", "smiles": "N[Si](N)(N)N + O >> N + N[Si](N)(N)O", "free_energy_at_25_C_kJ_per_mol": {"ωB97M-V": -51.2, "PBE0-D3(BJ)": -48.8, "r²SCAN-D4": -53.6, "LC-ωPBE-D3(BJ)": -48.7, "CCSD(T)": -50.5, "ωB97M-V in C-PCM": -54.9}, "energy_without_thermal_terms_by_ωB97M-V_kJ_per_mol": -41.9}, "other_saddles_or_held_points": {"about": "These are the structures' own B3LYP-D4 energies, with no thermal terms, above the reactants' complex. None is on the paths above.", "list": [{"between": ["the products' complex", "an adduct"], "is_a_saddle": true, "energy_kJ_per_mol": -5.4, "changing_bonds_ang": ["Si–N 2.83"]}, {"between": ["intermediate 6", "an adduct"], "is_a_saddle": true, "energy_kJ_per_mol": 1.8, "changing_bonds_ang": ["N–H 1.19", "O–H 1.35"]}, {"between": ["an adduct", "an adduct"], "is_a_saddle": true, "energy_kJ_per_mol": 6.4, "changing_bonds_ang": ["N–H 1.39", "F–H 1.30", "O–H 1.09", "O–H 1.15"]}, {"between": ["an adduct", "an adduct"], "is_a_saddle": true, "energy_kJ_per_mol": 10.5, "changing_bonds_ang": ["O–H 1.26", "F–H 1.06", "O–H 1.32", "O–H 1.17"]}, {"between": ["intermediate 5", "an adduct"], "is_a_saddle": true, "energy_kJ_per_mol": 13.5, "changing_bonds_ang": ["O–H 1.19", "F–H 1.26", "O–H 1.24", "O–H 1.40", "O–H 1.08", "O–H 1.11"]}, {"between": ["an adduct", "an adduct"], "is_a_saddle": true, "energy_kJ_per_mol": 16.0, "changing_bonds_ang": ["Si–F 2.47"]}, {"between": ["the reactants' complex", "intermediate 2"], "is_a_saddle": true, "energy_kJ_per_mol": 52.1, "changing_bonds_ang": ["Si–O 2.30"]}, {"between": ["an adduct", "an adduct"], "is_a_saddle": true, "energy_kJ_per_mol": 53.6, "changing_bonds_ang": ["Si–O 2.66", "O–H 1.04", "O–H 1.52"]}]}, "starts_in_the_search": 8752, "doubts": ["Some of these results are doubtful; see the notes after them."], "series": ["Si–NH₂, with NH₂ or OH on the centre, in which what changes is the number of OH groups on the centre", "Si–NH₂, with NH₂ or F on the centre, in which what changes is the number of F groups on the centre", "Si–NH₂, with NH₂ or NHSiH₃ on the centre, in which what changes is the number of NHSiH₃ groups on the centre", "Si(NH₂)₃ bound to N, in which what changes is the group that leaves", "Si(NH₂)₃–NH₂ with each etchant"], "structures_ang": {"the separate cluster": ["N -1.198 -1.166 0.421", "Si 0.000 -0.001 -0.001", "N 0.064 1.573 0.702", "N -0.334 0.322 -1.661", "N 1.466 -0.730 0.536", "H -1.166 -1.616 1.333", "H -2.162 -1.032 0.125", "H -0.646 2.262 0.464", "H 0.356 1.682 1.670", "H -0.529 -0.448 -2.296", "H 0.169 1.063 -2.143", "H 2.333 -0.197 0.517", "H 1.647 -1.711 0.332"], "the reactants' complex": ["N -1.320 0.518 -0.566", "Si -1.097 0.149 1.082", "N 0.043 1.421 1.772", "N -2.586 0.177 1.882", "N -0.169 -1.270 1.316", "O -1.062 -1.794 -2.238", "F 2.169 1.722 0.303", "O 1.081 1.691 -2.103", "O 1.637 -1.074 -2.580", "O 2.447 -0.890 0.073", "H -0.565 0.977 -1.091", "H -2.222 0.906 -0.840", "H 0.361 1.188 2.722", "H -0.414 2.338 1.845", "H -2.732 -0.335 2.749", "H -3.249 0.943 1.777", "H -0.525 -2.127 0.891", "H 0.149 -1.480 2.264", "H -1.234 -1.046 -1.613", "H -1.180 -2.596 -1.706", "H 1.519 1.758 -1.216", "H 0.931 1.562 1.175", "H 1.280 0.775 -2.393", "H 1.978 -1.082 -1.653", "H 0.715 -1.407 -2.500", "H 1.587 -1.125 0.492", "H 2.458 0.099 0.155"], "saddle 1": ["N 1.384 0.282 0.196", "Si 0.202 1.418 -0.342", "N 0.295 2.464 -1.680", "N 0.700 2.752 0.934", "N -1.369 1.055 0.205", "O -0.168 -0.185 -2.088", "F -1.000 -2.441 -1.248", "O -2.136 -1.931 1.010", "O 1.077 -3.391 0.091", "O 0.363 -1.496 2.210", "H 1.614 -0.487 -0.430", "H 2.245 0.654 0.598", "H 0.173 2.131 -2.630", "H 0.792 3.351 -1.643", "H 0.668 2.382 1.892", "H 1.643 3.137 0.799", "H -1.565 0.142 0.612", "H -2.154 1.360 -0.366", "H -0.495 -1.082 -1.759", "H 0.610 -0.379 -2.632", "H -0.558 -1.652 1.900", "H 0.985 -2.862 0.908", "H -1.755 -2.178 0.116", "H 0.318 -3.073 -0.462", "H 0.051 3.547 0.913", "H -2.626 -2.709 1.312", "H 0.706 -0.812 1.584"], "intermediate 1": ["N 1.521 -0.221 0.082", "Si 0.439 0.718 -0.947", "N 1.131 1.774 -2.131", "N 0.487 2.181 0.397", "N -1.267 0.584 -0.699", "O 0.339 -0.650 -2.199", "F -0.631 -2.720 -1.661", "O -1.946 -2.765 0.632", "O -0.820 1.116 2.825", "O -0.015 -1.382 2.109", "H 2.015 -0.987 -0.374", "H 2.196 0.296 0.645", "H 1.229 2.773 -1.977", "H 1.051 1.566 -3.122", "H -0.079 2.982 0.102", "H 0.111 1.877 1.314", "H -1.705 0.902 0.161", "H -1.791 -0.189 -1.099", "H -0.132 -1.677 -1.927", "H 1.152 -0.817 -2.699", "H -0.724 -1.890 1.653", "H -0.571 0.172 2.642", "H -1.474 -2.787 -0.239", "H -0.446 1.311 3.697", "H 1.432 2.541 0.564", "H -2.049 -3.694 0.888", "H 0.545 -1.017 1.364"], "intermediate 2": ["N -2.224 0.244 1.453", "Si -1.072 0.352 0.171", "N -1.350 -0.526 -1.333", "N 0.339 1.349 0.215", "N -2.091 1.910 -0.580", "O 3.262 -0.641 1.337", "F 1.122 -0.829 2.841", "O 1.004 -0.475 -2.812", "O -0.163 -1.105 0.845", "O 1.857 -1.987 -0.646", "H -2.067 -0.381 2.239", "H -2.828 1.018 1.716", "H -2.110 -0.211 -1.933", "H -1.441 -1.537 -1.229", "H 0.318 2.358 0.109", "H 1.187 1.044 0.682", "H -3.073 1.681 -0.762", "H -2.094 2.716 0.053", "H 4.003 -1.109 1.748", "H 2.509 -0.713 1.985", "H 0.370 -0.970 1.778", "H 1.352 0.429 -2.809", "H 0.133 -0.419 -2.314", "H -1.698 2.240 -1.467", "H 0.525 -1.500 0.229", "H 1.737 -1.429 -1.450", "H 2.495 -1.511 -0.065"], "saddle 2": ["N 1.088 2.063 -1.685", "Si 0.411 0.829 -0.678", "N 1.486 -0.414 -0.037", "N -1.259 0.822 -0.219", "N 0.799 1.929 0.940", "O -1.335 -2.212 -1.972", "F -1.940 -2.805 0.261", "O -0.013 -0.200 -2.148", "O -0.423 0.400 3.166", "O 0.005 -1.913 1.805", "H 0.868 2.100 -2.676", "H 1.328 2.985 -1.333", "H 2.273 -0.108 0.533", "H 1.833 -1.094 -0.712", "H -1.541 0.974 0.745", "H -1.914 0.199 -0.682", "H 0.309 2.828 0.912", "H 0.489 1.451 1.804", "H -1.623 -2.471 -0.954", "H -2.152 -2.080 -2.479", "H 1.794 2.144 1.052", "H 0.714 -0.371 -2.766", "H -0.672 -1.201 -2.048", "H -0.321 -0.491 2.736", "H 0.006 0.315 4.029", "H 0.553 -1.418 1.131", "H -0.760 -2.260 1.277"], "intermediate 3": ["N -1.833 0.309 1.979", "Si -0.780 0.129 0.624", "N -1.185 -0.850 -0.786", "N 0.646 1.161 0.460", "N -1.810 1.672 -0.278", "O 1.993 1.323 -1.961", "F 0.923 -1.091 3.636", "O 1.032 -1.235 -2.445", "O 0.105 -1.200 1.394", "O 2.044 -2.376 -0.177", "H -1.861 -0.395 2.711", "H -2.672 0.880 1.979", "H -1.956 -0.553 -1.382", "H -1.318 -1.839 -0.573", "H 1.415 0.894 1.075", "H 0.499 2.163 0.576", "H -2.799 1.450 -0.427", "H -1.788 2.536 0.273", "H 1.557 2.018 -2.477", "H 1.472 1.271 -1.103", "H 0.565 -1.126 2.658", "H 1.455 -0.346 -2.443", "H 0.199 -1.077 -1.912", "H -1.421 1.905 -1.197", "H 0.808 -1.623 0.843", "H 1.788 -1.994 -1.057", "H 2.920 -2.009 0.013"], "intermediate 4": ["N 0.168 -2.435 0.019", "Si 0.668 -0.601 0.870", "N 1.496 -1.496 2.092", "N 1.404 -0.240 -0.695", "N -1.086 -0.349 1.000", "O 1.080 0.984 1.481", "F -2.183 3.123 -0.608", "O -0.208 0.410 -2.824", "O -2.231 0.824 -1.131", "O 0.524 3.251 0.012", "H -0.416 -2.319 -0.814", "H -0.354 -3.042 0.658", "H 1.580 -2.506 2.134", "H 2.091 -1.032 2.771", "H 1.910 -1.009 -1.134", "H -1.572 0.678 -1.867", "H -1.341 0.343 1.705", "H 0.695 2.427 0.528", "H -1.660 -1.175 1.167", "H -1.799 0.352 -0.329", "H 2.036 0.561 -0.666", "H -0.279 -0.388 -3.368", "H 0.384 0.151 -2.047", "H -2.220 2.055 -0.861", "H 0.991 -2.970 -0.276", "H -0.433 3.230 -0.190", "H 0.757 1.171 2.374"], "saddle 3": ["N 0.165 -2.403 -0.015", "Si 0.693 -0.589 0.844", "N 1.445 -1.498 2.095", "N 1.435 -0.233 -0.712", "N -1.085 -0.298 0.950", "O 1.107 0.987 1.458", "F -2.139 3.131 -0.547", "O -0.228 0.403 -2.819", "O -2.182 0.794 -1.061", "O 0.466 3.269 -0.012", "H -0.401 -2.276 -0.860", "H -0.379 -3.003 0.613", "H 1.463 -2.510 2.171", "H 1.989 -1.046 2.823", "H 1.925 -1.003 -1.167", "H -1.543 0.658 -1.818", "H -1.308 0.377 1.686", "H 0.667 2.452 0.497", "H -1.652 -1.126 1.142", "H -1.678 0.289 -0.176", "H 2.069 0.566 -0.689", "H -0.312 -0.399 -3.357", "H 0.390 0.153 -2.064", "H -2.184 1.853 -0.844", "H 0.983 -2.951 -0.295", "H -0.505 3.228 -0.197", "H 0.798 1.175 2.355"], "intermediate 5": ["N -1.169 -0.476 0.002", "Si 0.548 -0.890 0.863", "N -0.189 -2.159 1.758", "N 1.287 -1.089 -0.708", "N 2.283 -1.288 1.737", "O -0.972 2.737 0.886", "F -1.151 1.885 -1.544", "O 0.669 0.622 1.548", "O 1.473 1.541 -1.877", "O -3.208 1.154 -2.974", "H -1.522 -1.256 -0.561", "H -1.897 -0.275 0.695", "H 0.319 -2.801 2.359", "H -1.151 -2.456 1.625", "H 2.180 -1.574 -0.773", "H 0.695 -1.412 -1.473", "H 2.227 -1.156 2.751", "H 2.620 -2.243 1.581", "H -1.068 2.522 -0.084", "H 3.019 -0.656 1.409", "H -1.131 0.353 -0.624", "H -0.441 3.546 0.919", "H 0.047 1.349 1.310", "H 1.533 0.649 -1.458", "H 0.507 1.739 -1.815", "H -3.091 0.204 -3.115", "H -2.417 1.429 -2.436"], "saddle 4": ["N -1.036 0.201 0.705", "Si 0.767 0.263 1.073", "N 1.109 -0.290 2.635", "N 1.550 -0.222 -0.381", "N 0.197 -2.468 0.954", "O 0.372 3.476 -0.836", "F -1.648 1.968 -1.230", "O 1.038 1.878 1.221", "O -0.328 0.131 -2.582", "O -1.803 -1.874 -1.376", "H -1.335 -0.679 0.256", "H -1.601 0.318 1.553", "H 1.542 0.339 3.307", "H 1.170 -1.266 2.900", "H 2.371 0.331 -0.628", "H 1.750 -1.210 -0.520", "H -0.417 -2.772 1.714", "H -0.273 -2.733 0.085", "H -0.444 2.935 -1.065", "H 1.042 -3.040 1.023", "H -1.317 0.963 0.025", "H 0.960 3.392 -1.600", "H 0.861 2.478 0.448", "H 0.393 0.018 -1.917", "H -0.867 0.869 -2.193", "H -1.323 -1.200 -1.918", "H -2.728 -1.806 -1.654"], "the products' complex": ["N -0.555 -0.517 0.600", "Si -0.169 -0.763 -1.316", "N 0.202 -1.051 -3.233", "N -1.400 -1.959 -1.395", "N -0.702 2.728 0.246", "O -0.465 0.824 -1.674", "F 1.105 1.256 2.008", "O 1.416 -1.182 -1.027", "O 2.731 -0.597 1.306", "O -0.425 0.897 4.078", "H -1.516 -0.197 0.754", "H -0.460 -1.396 1.119", "H 0.962 -0.439 -3.543", "H -0.604 -0.840 -3.829", "H 2.148 0.141 1.653", "H -1.974 -2.241 -0.606", "H -0.420 3.653 -0.083", "H -0.035 2.436 0.973", "H -1.615 2.840 0.694", "H -0.594 1.516 -0.947", "H -1.653 -2.464 -2.239", "H 2.684 -1.296 1.975", "H 1.836 -1.010 -0.149", "H 0.492 -2.010 -3.448", "H 0.064 0.168 1.079", "H -1.217 0.467 3.722", "H 0.164 1.034 3.284"], "intermediate 6": ["N -0.606 1.195 -0.943", "Si 0.231 -0.095 -1.803", "N 1.352 0.276 -3.066", "N 0.000 -1.737 -1.203", "N 1.739 0.088 -0.470", "O -2.514 0.664 1.049", "F -1.083 -0.252 -2.900", "O -1.266 -1.824 1.272", "O -0.974 1.606 3.241", "O 0.743 -0.353 2.338", "H -1.238 1.729 -1.539", "H -1.859 -1.037 1.256", "H 2.361 0.273 -2.950", "H 1.087 0.140 -4.037", "H -0.543 -2.332 -1.827", "H -1.848 0.819 0.320", "H 2.486 -0.594 -0.633", "H 1.287 -0.840 2.974", "H 1.431 -0.046 0.507", "H -2.092 1.073 1.835", "H -0.855 -1.817 0.358", "H -0.037 1.859 -0.419", "H 0.043 -0.992 2.032", "H -0.273 0.959 2.985", "H -0.588 2.477 3.068", "H 2.180 1.011 -0.516", "H 0.836 -2.251 -0.929"], "saddle 5": ["N -1.993 1.542 -0.318", "Si -0.912 0.261 -0.066", "N -0.549 -0.613 -1.475", "N 0.233 0.528 1.197", "N -1.903 -1.075 0.797", "O -0.151 -3.329 1.037", "F 0.982 1.705 -1.179", "O 2.011 -1.615 1.026", "O 0.201 4.133 -1.400", "O 3.026 0.086 -1.130", "H -2.480 1.656 -1.204", "H -1.878 2.427 0.168", "H -0.429 -1.623 -1.434", "H -1.344 -1.951 0.921", "H 0.855 1.317 1.018", "H -0.129 0.581 2.151", "H -2.230 -0.787 1.726", "H -2.743 -1.326 0.262", "H 0.116 -0.187 -2.117", "H 2.588 -1.655 1.803", "H -0.144 -3.860 0.226", "H 1.406 -0.832 1.179", "H 0.698 -2.825 1.021", "H 0.489 3.175 -1.312", "H -0.762 4.109 -1.306", "H 2.252 0.714 -1.156", "H 2.789 -0.556 -0.434"]}, "notes_on_the_results": {"doubts": ["A side branch leads to intermediate 6, with another of the molecules bound to the centre. By our calculation of a like case, in which that molecule is the etchant, breaking the named bond from there, or one like it, is easier than returning to the path. That rival reaction may well be the main one, and the barrier leaves its branch out."]}, "run_times": ["search by a learned potential (OrbMol-v2) plus a model of solvation (27 atoms): 963 s on 32 vCPUs (AMD EPYC).", "convergence of saddles, with the descents to their ends, by B3LYP-D4 in C-PCM water, in PySCF, 14 runs (27 atoms): 195 to 849 s each on 8 vCPUs (AMD EPYC, Intel Xeon).", "relaxation of the lowest candidates by B3LYP-D4 in C-PCM water, in PySCF, 11 runs (27 atoms): 57 to 433 s each on 8 vCPUs (AMD EPYC, Intel Xeon).", "vibrations by B3LYP-D4 in C-PCM water, in PySCF, 13 runs (27 atoms): 492 to 961 s each on 16 vCPUs (AMD EPYC, Intel Xeon).", "def2-TZVPD single points in PySCF, in four functionals in SMD water, and in ωB97M-V also in C-PCM and a vacuum, 27 runs (3 to 27 atoms): 14 to 829 s each on 4 vCPUs (AMD EPYC, Intel Xeon).", "search by a learned potential (OrbMol-v2) plus a model of solvation, 4 runs (12 to 14 atoms): 99 to 386 s each on 16 vCPUs (AMD EPYC, Intel Xeon).", "relaxation of the lowest candidates by B3LYP-D4 in C-PCM water, in PySCF, 6 runs (3 to 14 atoms): 17 to 146 s each on 4 vCPUs (AMD EPYC, Intel Xeon).", "vibrations by B3LYP-D4 in C-PCM water, in PySCF, 6 runs (3 to 14 atoms): 7 to 233 s each on 4 vCPUs (AMD EPYC).", "search by a learned potential (OrbMol-v2) plus a model of solvation, 2 runs (3 to 4 atoms): 10 to 14 s each on 4 vCPUs (AMD EPYC)."]}